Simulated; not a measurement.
{"formula": "C11H13BrO2Se", "space_group": "Cc", "property": "Bader charges", "method": {"name": "r²SCAN+rVV10, with Bader's analysis of the density", "program": "our DFT code", "known_error": "In our tests on over 100 crystals, our DFT code's and VASP's mean charges of an element differed by 0.01 e in the median, and by about 0.3 e at most, in perchlorates, where our DFT code's match a calculation with all the electrons."}, "notes": ["Sites are numbered by element in the order of the structure's list, and are given only where an element's atoms differ by 0.05 e or more.", "A Bader charge is not an oxidation state: in a salt it's usually smaller, and in an alloy it also counts how the atoms share the space.", "Our own script averages the atoms' charges, and gives any maximum of the density on a bond between two like atoms of a non-metal or metalloid to those atoms.", "The remaining notes are on the crystal's structure and ground state.", "In a crystal of molecules, the gap in r²SCAN+rVV10 was typically 35 to 45% narrower than by G₀W₀ in our tests."], "values": {"mean_charges_e": {"C": 0.14, "H": 0.06, "O": -1.16, "Se": 0.19, "Br": -0.22}, "charges_of_unlike_sites_e": {"C1": 0.44, "C2": 0.01, "C3": -0.27, "C4": 0.03, "C5": 0.54, "C6": -0.03, "C7": 0.45, "C8": -0.12, "C9": 0.54, "C10": -0.02, "C11": -0.01, "H1": 0.07, "H2": 0.04, "H3": 0.07, "H4": 0.03, "H5": 0.08, "H6": 0.05, "H7": 0.03, "H8": 0.06, "H9": 0.05, "H10": 0.09, "H11": 0.03, "H12": 0.12, "H13": 0.04}, "mean_basin_volumes_Å3": {"C": 9.3, "H": 6.4, "O": 13.8, "Se": 32.5, "Br": 37.4}}, "structure": {"cell": {"a": 9.213, "b": 16.884, "c": 8.385, "beta": 118.94}, "sites": [["C", "4a", 0, 0.0603, 0], ["C", "4a", 0.0155, 0.4115, 0.7453], ["C", "4a", 0.0802, 0.3866, 0.6346], ["C", "4a", 0.1388, 0.4208, 0.9439], ["C", "4a", 0.2451, 0.0793, 0.9788], ["C", "4a", 0.2556, 0.2807, 0.0236], ["C", "4a", 0.2724, 0.1316, 0.5729], ["C", "4a", 0.2852, 0.3654, 0.992], ["C", "4a", 0.3142, 0.1028, 0.8681], ["C", "4a", 0.3464, 0.0721, 0.166], ["C", "4a", 0.4824, 0.1201, 0.9464], ["H", "4a", 0.0349, 0.3592, 0.3631], ["H", "4a", 0.0265, 0.113, 0.0856], ["H", "4a", 0.039, 0.007, 0.0839], ["H", "4a", 0.084, 0.4082, 0.0314], ["H", "4a", 0.1396, 0.2566, 0.9162], ["H", "4a", 0.169, 0.1308, 0.4347], ["H", "4a", 0.183, 0.4821, 0.9721], ["H", "4a", 0.294, 0.0539, 0.2512], ["H", "4a", 0.3268, 0.1908, 0.6067], ["H", "4a", 0.3592, 0.2421, 0.0499], ["H", "4a", 0.366, 0.0886, 0.5845], ["H", "4a", 0.4011, 0.3875, 0.1031], ["H", "4a", 0.3678, 0.4426, 0.4045], ["O", "4a", 0.0789, 0.0667, 0.89], ["O", "4a", 0.2052, 0.1097, 0.6878], ["Se", "4a", 0.3114, 0.363, 0.7696], ["Br", "4a", 0.2357, 0.2711, 0.2498]], "relaxed_in": "r²SCAN+rVV10", "starting_structure": "a measured one from the Crystallography Open Database"}, "ground_state": {"method": "r²SCAN+rVV10", "program": "our DFT code", "energy_above_hull_meV_per_atom": 211, "magnetic_order": "none"}, "notes_on_the_results": {"notes": ["The remaining notes are on the crystal's structure and ground state.", "Its volume ends 6% smaller than in the measured structure from which it began. The calculation leaves out thermal and zero-point expansion."]}, "run_times": {"this_property": ["Our DFT code, r²SCAN+rVV10 single point with Bader charges (56 atoms, 80 k-points): 31 s on 16 vCPUs (AMD EPYC)."]}}